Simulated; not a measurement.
{"formula": "Sc5WRu6", "space_group": "Cmmm", "property": "surface energy and work function", "of": {"face": "(0 0 1)", "termination": "half a plane of Sc, with 3 Ru at 1.65 Å beneath it as cut"}, "method": {"name": "r²SCAN on a slab", "program": "dft", "known_error": "In our r²SCAN tests, work functions were 0.2 eV too low on average and up to 0.7 (37 faces of 16 crystals), and five elements' mean surface energies within 21% of measurement; compounds' are untested."}, "notes": ["The surface stress is rough: in our test on one face of a metal, it went from 0.8 to 1.9 N/m with the mesh and the thickness.", "The cut leaves half of one plane on each side, and a face that ends in a whole plane can have very different values.", "The cut breaks 39.8 Sc–Ru (2.70 to 2.84 Å), 13.3 Sc–Sc (3.17 to 3.18 Å) and 3.3 Sc–W (3.18 Å) bonds per nm², for the two new faces together.", "The slab is bare and stoichiometric. A learned potential (PET-OMat) chose its cut and starting positions, from which r²SCAN relaxed it. A reconstruction may have been missed, and no other thickness was tried.", "The values leave out spin–orbit coupling."], "values": {"surface_energy_J_per_m2": 2.41, "work_function_eV": 3.0, "tensile_surface_stress_averaged_over_directions_N_per_m": 1.8, "outer_atoms_move_out_from_slab_middle_A": {"Sc": -0.15}}, "structure": {"cell": {"a": 4.487, "b": 13.442, "c": 6.359}, "sites": [["Sc", "2a", 0, 0, 0], ["Sc", "4i", 0, 0.3333, 0], ["Sc", "4j", 0, 0.332, 0.5], ["W", "2d", 0, 0, 0.5], ["Ru", "4l", 0, 0.5, 0.2645], ["Ru", "8n", 0, 0.1601, 0.2567]], "relaxed_in": "r²SCAN", "starting_structure": "a calculated one from the Alexandria database", "slab": {"atoms": 48, "thickness_A": 12.7, "surface_cell": {"a": 4.49, "b": 13.44, "gamma": 90.0}}}, "ground_state": {"method": "r²SCAN", "program": "dft", "energy_above_hull_meV_per_atom": 0, "magnetic_order": "none"}, "notes_on_the_results": {"notes": ["Another cut of this face gives 2.38 J/m², as the mean of its two sides."]}, "run_times": {"this_property": ["The learned potential PET-OMat, first guess at the structure, which DFT may not use (12 atoms): 12 s on 4 vCPUs (AMD EPYC).", "The learned potential PET-OMat, screening and relaxations of candidate slabs, 3 runs (at most 112 atoms): from 26 s (1 face) to 2.6 min (14 faces) on 16 vCPUs, summing to 4.1 min.", "r²SCAN relaxation in a fixed cell, 4 runs (cell with vacuum): from 16 s (24 atoms, 54 k-points, 5 steps) to 2.3 min (48 atoms, 27 k-points, 6 steps) on 16 vCPUs, summing to 4.7 min.", "r²SCAN single point, 8 runs: from 18 s (24 atoms, 117 k-points, cell with vacuum) to 2.2 min (48 atoms, 65 k-points, cell with vacuum) on 16 vCPUs, summing to 11 min.", "Together these used 5.2 vCPU-hours.", "These runs were for 4 cuts of its faces together."]}}